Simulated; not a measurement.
{"formula": "SrAl2Te2Se2", "space_group": "Cccm", "property": "orbital make-up of the electronic states", "method": {"name": "r²SCAN+rVV10, with Löwdin's projections of the states", "program": "our DFT code", "known_error": "In our tests on 61 crystals, our DFT code and VASP agreed within 0.05 eV on a centre and 1 point on a share nine times in ten, but another choice of orbitals often changes a share by 10 to 60% of itself, and typically moves a centre by 0.1 eV, or by 0.3 for an early metal's d and 0.7 for a metal's p."}, "notes": ["Our DFT code projects the states on free atoms' orbitals, made orthogonal by Löwdin's method, and our own script averages over energy, so counts and shares are approximate.", "A shell's centre is the mean energy of the middle 80% of its filled states, over all its element's atoms, and its marks are the means around their 10% and 90% points. Its count includes its share of the bonds, so a formally empty shell has one too.", "Energies are from the valence-band top, and states are counted down to −17 eV. A shell may have gaps between its marks, so its centre is a mean and needn't be a level. Weight in a distant band can pull a mark far out, and the centre too.", "The shares of the highest filled and the lowest empty state are means over any states that are degenerate with them. Those within 0.3 eV can differ, since a flatter band nearby can outweigh that state.", "The empty d shell of Sr is projected on for the shares, and not for the counts.", "The d shell of Sr is wide enough to take in part of the neighbours' states, so its weight in the filled states can be too high.", "These states are calculated without spin–orbit coupling, which would split Se 4p and Te 5p.", "The remaining notes are on the crystal's structure and ground state.", "The gap in r²SCAN+rVV10 is typically 20 to 30% too narrow, by our tests."], "caution": "Some of these results are doubtful; see the notes after them.", "values": {"filled_shells": {"Al 3p": {"electrons_per_atom": 1.7, "centre_eV": null, "lower_mark_eV": null, "upper_mark_eV": -1.4}, "Te 5s": {"electrons_per_atom": 1.7, "centre_eV": -10.41, "lower_mark_eV": -11.0, "upper_mark_eV": -6.4}, "Te 5p": {"electrons_per_atom": 4.7, "centre_eV": -1.79, "lower_mark_eV": -4.3, "upper_mark_eV": -0.6}, "Se 4p": {"electrons_per_atom": 4.8, "centre_eV": -2.2, "lower_mark_eV": -4.6, "upper_mark_eV": -0.8}}, "shares_within_0.3_eV_of_the_valence_band_top_percent": {"Te 5p": 56, "Se 4p": 36, "Al 3p": 3, "Sr 4d": 2, "Te 5s": 1, "the rest": 2}, "shares_within_0.3_eV_of_the_conduction_band_bottom_percent": {"Sr 4d": 21, "Te 5p": 10, "Se 4p": 9, "Al 3p": 8, "Te 5s": 1, "the rest": 50}, "shares_of_the_highest_filled_state_percent": {"Te 5p": 57, "Se 4p": 38, "Al 3p": 2, "Sr 4d": 1, "Te 5s": 1, "the rest": 1}, "shares_of_the_lowest_empty_state_percent": {"Sr 4d": 24, "Se 4p": 10, "Te 5p": 8, "Al 3p": 3, "the rest": 54}}, "structure": {"cell": {"a": 6.496, "b": 11.502, "c": 11.281}, "sites": [["Sr", "4a", 0, 0, 0.25], ["Al", "8l", 0.0169, 0.2553, 0], ["Te", "8l", 0.2449, 0.9217, 0], ["Se", "8k", 0.25, 0.25, 0.1651]], "relaxed_in": "r²SCAN+rVV10", "starting_structure": "a calculated one, made by putting other elements into a structure from the Materials Project or the Crystallography Open Database and relaxing it with the learned potential PET-OMat"}, "ground_state": {"method": "r²SCAN+rVV10", "program": "our DFT code", "energy_above_hull_meV_per_atom": 27, "magnetic_order": "none"}, "notes_on_the_results": {"notes": ["Part of Al 3p lies far down, among the s bands, which pull its lower mark down to −12.3 eV, and can pull its centre too, which comes out at −5.21 eV, so neither is given as a value.", "The rest of the states lies in shells that aren't named, such as most elements' outer s, or in no orbital, as between the atoms. At the conduction-band bottom it is so large that the named shells are a poor description. Most metals' empty p shells aren't projected on, so their neighbours' counts and shares take in part of that weight."]}, "run_times": {"this_property": ["Our DFT code, r²SCAN+rVV10 single point with density of states, 2 runs (14 atoms, 75 k-points, 500-point k-mesh for the density of states): 35 to 37 s each on 16 vCPUs (AMD EPYC).", "Of these, the runs added for the analysis of the shells (methods run: r²SCAN+rVV10) used 9.9 vCPU-minutes.", "Of these, the runs added for the analysis of the band edges (methods run: r²SCAN+rVV10) used 9.3 vCPU-minutes.", "A calculation may also rest on runs that weren't added for it."]}}